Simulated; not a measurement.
{"formula": "GeAs2O4", "space_group": "P2_1/c", "property": "point defect", "of": {"defect": "Ga on Ge's site"}, "method": {"name": "HSE06 supercell at one k-point, with the atoms held where r²SCAN left them after a search in PBEsol, and corrected for its size", "program": "VASP 6.6.1, with our DFT code for the band gap and the permittivities, and pydefect 0.10.1 for the correction"}, "notes": ["Charges from +1 to −1 were calculated, in a supercell of 84 atoms whose images lie 10.5 Å apart. There, at one mean-value k-point, away from Γ, VASP relaxed eight defect structures with PBEsol, and then, with r²SCAN, the best at each charge that the defect held. A relaxation stops, often at its first step in the second functional, once it is predicted to gain under 4 meV more in the first or 8 meV in the second, and that gain is counted. One that runs out of steps may have up to 50 meV left. The size correction (after Kumagai and Oba) uses a static permittivity of 7.8 to 16.6 by axis.", "Only the nearest neighbours are listed, so longer bonds may be left out.", "The remaining notes are on the crystal's structure and ground state.", "The gap in r²SCAN is typically 20 to 30% too narrow, by our tests."], "caution": "Some of these results are doubtful; see the notes after them.", "structure": {"cell": {"a": 6.948, "b": 11.802, "c": 5.835, "beta": 110.27}, "sites": [["Ge", "4e", 0.0034, 0.1766, 0.4376], ["As", "4e", 0.2713, 0.5867, 0.7144], ["As", "4e", 0.3775, 0.1403, -0.0005], ["O", "4e", 0.1661, 0.703, 0.5212], ["O", "4e", 0.1737, 0.2269, 0.8097], ["O", "4e", 0.2173, 0.0172, 0.972], ["O", "4e", 0.4613, 0.1056, 0.7471]], "relaxed_in": "r²SCAN", "starting_structure": "a guess, made by putting other elements into another crystal's structure, and relaxing or resizing it with learned potentials"}, "values": {"host_band_gap_eV": 3.98, "stable_charges": [1, 0, -1], "transition_levels": [{"charges": "+1/0", "above_valence_band_eV": 1.78, "below_conduction_band_eV": 2.2}, {"charges": "0/-1", "above_valence_band_eV": 1.8, "below_conduction_band_eV": 2.18}]}, "ground_state": {"method": "r²SCAN", "program": "our DFT code", "energy_above_hull_meV_per_atom": 147, "magnetic_order": "none"}, "notes_on_the_results": {"notes": ["VASP then ran HSE06 on three of the defect's structures and on the perfect cell, with the atoms held. Those are the states that were stable in r²SCAN or might become so, and the hybrid hasn't tested any other charge. The valence-band top is the perfect cell's highest level, moved by r²SCAN's step from its k-point to the true top, and the gap of 4.0 eV is HSE06's by our DFT code.", "As the Fermi level rises through the gap, the defect's charge goes from +1 to 0, then −1. (+1/0) lies 1.78 eV above the valence-band top and 2.20 eV below the conduction-band bottom. (0/−1) lies 1.80 eV above the valence-band top and 2.18 eV below the conduction-band bottom.", "Counting from the valence-band top, the study from r²SCAN's energies, in the same gap, has (+1/0) at 1.54 eV; (0/−1) at 1.74 eV.", "At a charge of −1, it has 4 O at 2.23 to 2.69 Å, where Ge had 4 O at 1.91 to 2.54 Å, and lies 0.3 Å off the site. At a charge of 0, with one unpaired electron and 61% of the atoms' spin on one Ga, it has 4 O at 1.94 to 2.25 Å, where Ge had 3 O at 1.91 to 2.17 Å. At a charge of +1, it has 4 O at 1.83 to 1.95 Å, where Ge had 3 O at 1.91 to 2.17 Å, and lies 0.7 Å off the site.", "The charge 0 is stable by only 0.01 eV, which is within this method's error, so it may not be stable at all. HSE06 often makes so wide a gap too narrow, by a few tenths of an eV or, in the widest, by over 2 eV, so levels may lie further from one edge or both than is given, and one just inside the true gap may be missed."], "on_the_method": {"known_error": "Twenty donors' levels were 0.13 eV from measured ones on average, but the eight deeper than 0.1 eV were 0.3 off and the worst 1.2."}}, "run_times": {"this_property": ["Our DFT code, r²SCAN single point (28 atoms, 24 k-points): 35 s on 4 vCPUs (Intel Xeon).", "Our DFT code, HSE06 single point with band energies (28 atoms, 12 k-points, bands at 4 k-points): 1.8 min on 16 vCPUs (AMD EPYC).", "Our DFT code, r²SCAN single point with band energies (28 atoms, 48 k-points, bands at 4 k-points): 14 s on 16 vCPUs (Intel Xeon).", "Our DFT code, r²SCAN DFPT Γ-point phonons, permittivity and Born charges with their ground state (28 atoms, 24 k-points, further k-points of its own for the field's response): 50 s on 16 vCPUs (AMD EPYC).", "pydefect, finite-size charge corrections, 9 runs: 2 to 5 s each on 4 vCPUs, summing to 28 s.", "Its runs, timed or not, include those on the perfect crystal, and the semilocal search for the defect's structures."]}}